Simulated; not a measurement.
{"material": "amorphous Ta₂O₅", "defect": "I in place of O", "method": "These results are calculated by density functional theory, in the hybrid HSE06 unless a key names another functional. The film is modelled by 6 periodic cells, with no surface, which were chosen from 8 for a low energy and a wide gap. First the learned potential PET-MAD-S 1.6 quenched them from the melt at about 70 K/ps, with springs to keep hot anions from pairing. r²SCAN then aged each by keeping whichever of over 100 local disturbances lowered it, and r²SCAN+rVV10 relaxed it to zero stress. Plain r²SCAN then relaxed its atoms once more. Each site is a random O atom of a cell. The film only relaxes about the defect, and isn't melted or annealed with it, so an impurity that was there during growth may be bonded otherwise. Our plane-wave PAW DFT code relaxed each charge at fixed volume and spin, first in r²SCAN (500 eV) from distorted starts and from the neighbouring charges' structures, and then in HSE06 (450 eV) from the best of those, at Γ. Spin–orbit coupling and zero-point motion are left out. Charged cells have Kumagai and Oba's correction, and vertical levels that of Gake et al., both in our own code, with the film's dielectric constants from perturbation theory in r²SCAN, at Γ in one to three of its cells.", "known_error": "In our tests, mostly on vacancies, H and main-group guests in oxides and nitrides, a site's thermodynamic level in HSE06 moved by 0.05 eV in VASP at the same structures (root mean square), by 0.2 in a cell four times as large, and by 0.2 with 60% more starts, which moved a mean of six sites by 0.1. Most hardly moved, and a few by 1 eV or more. Those starts moved HSE06's vertical levels by 0.4 eV, and formation energies in both HSE06 and r²SCAN by 0.2, apart from two sites in Si₃N₄. Where we compared them, HSE06's gaps of such cells lay from about 1.5 eV under measured ones (SiO₂ and AlN) to about 1 over (Nb₂O₅), so whether a level near an edge is in a real film's gap isn't settled.", "check_against_measurements": "In HSE06, eleven vertical levels in amorphous oxides were 0.9 eV from measured absorption, photoemission and detrapping energies (root mean square), which misses our bar of 0.6, though an absorption also has the attraction that these leave out. The error in a change was 1.2 eV, against 2.1 for predicting none. HSE06's thermodynamic levels in two silicate glasses failed against redox potentials in melts: under 80% of pairs were in order, and changes were worse than predicting none. A melt compensates each charge and these cells don't, and the errors follow the defect's charge, by about 1 eV for each unit.", "warnings": [], "definitions": "A level is the Fermi level at which two relaxed charges are equal in energy, whatever barrier lies between them. A vertical level keeps the atoms of its first charge, and has no attraction between electron and hole. Each method's edges are its own highest filled and lowest empty levels of the same cell with nothing added. They can be tail states, and they and the film's own traps can lie on the miscoordinated atoms that a fast quench leaves. U is the level at which a charge gains an electron less that at which it loses one. It is given only at sites where every carrier is on or beside the defect, so its mean needn't be the difference of the mean levels. A carrier counts as spread if under about half of it lies in a sphere of 15 atoms' volume. So small a cell can't hold a shallow, hydrogen-like state. A state with no unpaired electron is spin-restricted. Each method has its own state of each charge, which is the lowest that it found, except that one with a spread carrier has to be 0.7 eV lower to count, and one with a carrier trapped elsewhere 0.5 eV. Charges that weren't tried can be lower, as the film itself can trap further carriers. A bond is any contact within 0.45 Å of the covalent radii's sum that no third atom bridges at over 80°. Formation energies have the Fermi level at the method's own valence edge, and exchange atoms with solid I₂ and O₂ molecules. They leave out what the glass itself gained, where undoing the defect shows a gain.", "charges_tried": ["+1", "0", "−1"], "sites": 6, "levels": [{"charges": "+1/0", "above_valence_edge_in_hse06_ev": {"mean": 4.3, "standard_deviation": 0.1, "sites": 6}, "below_conduction_edge_in_hse06_ev": {"mean": 0.59, "standard_deviation": 0.14, "sites": 6}, "above_valence_edge_by_site_in_hse06_ev": [4.25, 4.23, 4.4, 4.29, 4.18, 4.42], "above_valence_edge_where_all_carriers_are_on_or_beside_the_defect_in_hse06_ev": {"mean": 4.29, "standard_deviation": 0.1, "sites": 4}, "above_valence_edge_in_r2scan_ev": {"mean": 3.52, "standard_deviation": 0.1, "sites": 6}, "notes_on_hse06": ["At 4 of the 6 sites the spin changes on the atoms beside the I, and hardly on the I itself.", "At 2 of the 6 sites a carrier lies mainly on the film's atoms beyond the defect's first neighbours at charge 0, in a trap that the film has anyway or that the defect made."]}, {"charges": "0/−1", "above_valence_edge_in_hse06_ev": {"mean": 4.29, "standard_deviation": 0.1, "sites": 6}, "below_conduction_edge_in_hse06_ev": {"mean": 0.59, "standard_deviation": 0.12, "sites": 6}, "above_valence_edge_by_site_in_hse06_ev": [4.27, 4.11, 4.32, 4.32, 4.33, 4.39], "above_valence_edge_where_all_carriers_are_on_or_beside_the_defect_in_hse06_ev": {"mean": 4.33, "standard_deviation": 0.06, "sites": 3}, "above_valence_edge_in_r2scan_ev": {"mean": 3.51, "standard_deviation": 0.1, "sites": 6}, "notes_on_hse06": ["At 3 of the 6 sites the spin changes on the atoms beside the I, and hardly on the I itself.", "At 2 of the 6 sites a carrier lies mainly on the film's atoms beyond the defect's first neighbours at charge 0 and −1, in a trap that the film has anyway or that the defect made.", "At 1 of the 6 sites a carrier lies mainly on the film's atoms beyond the defect's first neighbours at charge −1, in a trap that the film has anyway or that the defect made."]}, {"charges": "+1/−1", "above_valence_edge_in_hse06_ev": {"mean": 4.29, "standard_deviation": 0.08, "sites": 6}, "below_conduction_edge_in_hse06_ev": {"mean": 0.59, "standard_deviation": 0.12, "sites": 6}, "above_valence_edge_by_site_in_hse06_ev": [4.26, 4.17, 4.36, 4.31, 4.26, 4.41], "above_valence_edge_where_all_carriers_are_on_or_beside_the_defect_in_hse06_ev": {"mean": 4.32, "standard_deviation": 0.08, "sites": 3}, "above_valence_edge_in_r2scan_ev": {"mean": 3.51, "standard_deviation": 0.09, "sites": 6}, "notes_on_hse06": ["At 3 of the 6 sites a carrier lies mainly on the film's atoms beyond the defect's first neighbours at charge −1, in a trap that the film has anyway or that the defect made."]}], "vertical_levels": [{"from_charge": "0", "to_charge": "+1", "above_valence_edge_in_hse06_ev": {"mean": 3.31, "standard_deviation": 0.12, "sites": 4}, "below_conduction_edge_in_hse06_ev": {"mean": 1.61, "standard_deviation": 0.18, "sites": 4}, "above_valence_edge_by_site_in_hse06_ev": [3.46, null, null, 3.25, 3.34, 3.19], "notes_on_hse06": ["At 2 of the 6 sites there is no value, as a carrier lay away from the defect, the orbital nearest the gap wasn't the defect's, the changed state wasn't found on it, or a calculation failed. The mean leaves such sites out."]}, {"from_charge": "−1", "to_charge": "0", "above_valence_edge_in_hse06_ev": {"mean": 3.42, "standard_deviation": 0.11, "sites": 3}, "below_conduction_edge_in_hse06_ev": {"mean": 1.51, "standard_deviation": 0.12, "sites": 3}, "above_valence_edge_by_site_in_hse06_ev": [3.3, null, null, 3.45, null, 3.51], "notes_on_hse06": ["At 3 of the 6 sites there is no value, as a carrier lay away from the defect, the orbital nearest the gap wasn't the defect's, the changed state wasn't found on it, or a calculation failed. The mean leaves such sites out."]}], "u_by_charge_in_hse06_ev": {"0": {"mean": 0.01, "standard_deviation": 0.03, "sites": 3}}, "states_in_hse06": [{"charge": "+1", "sites_where_it_is_the_lowest_of_the_charges_tried_somewhere_in_the_gap": 6, "sites_by_unpaired_electrons": {"0": 6}, "bonds_of_the_added_I": {"Ta": {"mean_number": 2.5, "mean_length_angstrom": 2.9}}, "formation_energy_in_r2scan_ev": {"mean": 2.34, "standard_deviation": 0.93, "sites": 6}}, {"charge": "0", "sites_by_where_its_carriers_lie": {"on or beside the defect": 4, "some trapped elsewhere in the film": 2}, "sites_where_it_is_the_lowest_of_the_charges_tried_somewhere_in_the_gap": 3, "sites_by_unpaired_electrons": {"1": 6}, "sites_by_element_with_most_spin": {"Ta": 6}, "the_guests_spin_and_bonds_are_of": "the 4 of these sites with no carrier elsewhere", "spin_on_the_added_I_where_the_state_has_unpaired_electrons": {"mean": 0.02, "standard_deviation": 0.0, "sites": 4}, "bonds_of_the_added_I": {"Ta": {"mean_number": 2.0, "mean_length_angstrom": 2.83}}, "formation_energy_in_r2scan_ev": {"mean": 5.86, "standard_deviation": 0.96, "sites": 6}}, {"charge": "−1", "sites_by_where_its_carriers_lie": {"on or beside the defect": 3, "some trapped elsewhere in the film": 3}, "sites_where_it_is_the_lowest_of_the_charges_tried_somewhere_in_the_gap": 6, "sites_by_unpaired_electrons": {"0": 5, "2": 1}, "sites_by_element_with_most_spin": {"Ta": 1}, "the_guests_spin_and_bonds_are_of": "the 3 of these sites with no carrier elsewhere", "bonds_of_the_added_I": {"Ta": {"mean_number": 2.3, "mean_length_angstrom": 2.84}}, "formation_energy_in_r2scan_ev": {"mean": 9.36, "standard_deviation": 0.96, "sites": 6}}], "film": {"cells": 6, "atoms_in_a_cell": {"O": 75, "Ta": 30}, "atoms_of_all_its_cells_by_number_of_bonds_in_r2scan": {"O": {"2": 305, "3": 144, "4": 1}, "Ta": {"4": 2, "5": 50, "6": 109, "7": 18, "8": 1}}, "density_in_r2scan_rvv10_g_per_cm3": 7.66, "static_dielectric_constant_in_r2scan": 22.49, "electronic_dielectric_constant_in_r2scan": 4.44, "gap_in_hse06_ev": 4.88, "gap_in_r2scan_ev": 3.78, "cells_found_to_trap_one_hole_stably_with_nothing_added_in_hse06": "6 of 6", "level_of_that_hole_above_valence_edge_in_hse06_ev": {"mean": 1.01, "standard_deviation": 0.08, "sites": 6}, "cells_found_to_trap_one_electron_stably_with_nothing_added_in_hse06": "6 of 6", "level_of_that_electron_above_valence_edge_in_hse06_ev": {"mean": 4.6, "standard_deviation": 0.14, "sites": 6}}, "run_times": ["a batch of r²SCAN relaxations in our DFT code, 107 runs (105 atoms): 13 to 746 s each on 16 vCPUs (AMD EPYC, Intel Xeon).", "a batch of HSE06 relaxations in our DFT code, 36 runs (2 to 105 atoms): 22 to 987 s each on 16 vCPUs (AMD EPYC).", "a batch of HSE06 single points in our DFT code, 4 runs (105 atoms): 34 to 160 s each on 16 vCPUs (AMD EPYC)."]}